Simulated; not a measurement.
{"formula": "Na2LiInF6", "space_group": "P2_1/c", "property": "effective masses", "method": {"name": "r²SCAN without spin–orbit coupling or phonons, as the bare bands' conductivity masses, averaged over each edge's carriers at 300 K", "program": "The DFT code and BoltzTraP2 26.3.1", "known_error": "We have no test on bands as narrow as its holes', whose masses depend strongly on the functional, and whose real carriers often hop as small polarons, while in our tests the electrons' masses of 12 semiconductors were 8% off HSE06's."}, "notes": ["A carrier's mass is the harmonic mean over directions.", "The distance to the next band is the least at one k-point, among the states within 0.1 eV of the edge.", "Coordinates of k are in the reciprocal axes of the conventional cell.", "The remaining notes are on the crystal's structure and ground state.", "The gap of a halide in r²SCAN is typically 25 to 35% too narrow, by our tests."], "caution": "Some of these results are doubtful; see the notes after them.", "values": {"electron_mass_mₑ": 0.68, "electron_masses_by_direction_mₑ": {"at 21° from [101]": 0.67, "across that direction": 0.68}, "electron_density_of_states_mass_mₑ": 0.67, "effective_density_of_conduction_states_at_300_K_per_cm3": 1.4e+19, "conduction_bottom_at": "Γ", "distance_to_the_next_conduction_band_eV": 1.53, "hole_mass_mₑ": 20, "hole_masses_by_direction_mₑ": {"at 7° from the normal to the ab plane": 11, "along b": 26, "at 7° from a": 43}, "hole_density_of_states_mass_mₑ": 30, "effective_density_of_valence_states_at_300_K_per_cm3": 4.1e+21, "valence_top_at": "zone-boundary point k = (0.5, 0, 0)", "distance_to_the_next_valence_band_eV": 0.0}, "structure": {"cell": {"a": 5.409, "b": 5.621, "c": 9.44, "beta": 123.28}, "sites": [["Na", "4e", 0.2204, 0.062, 0.7447], ["Li", "2a", 0, 0, 0], ["In", "2d", 0.5, 0, 0.5], ["F", "4e", 0.1341, 0.2026, 0.4416], ["F", "4e", 0.2352, 0.6994, 0.4344], ["F", "4e", 0.3703, 0.0479, 0.25]], "relaxed_in": "r²SCAN", "starting_structure": "a calculated one from the Alexandria database"}, "ground_state": {"method": "r²SCAN", "program": "dft", "energy_above_hull_meV_per_atom": 14, "magnetic_order": "none"}, "notes_on_the_results": {"notes": ["HSE06 puts the valence top at Γ, so the holes' masses may differ from these."]}, "run_times": {"this_property": ["r²SCAN single point with band energies, 5 runs (20 atoms, 36 k-points): from 8 s (bands at 74 k-points) to 17 s (bands at 320 k-points) on 16 vCPUs, summing to 63 s.", "BoltzTraP2, band interpolation and Boltzmann transport (20 atoms, 17 bands, 472 irreducible k-points): 11 s on 4 vCPUs (AMD EPYC).", "Together these used 18 vCPU-minutes."]}}